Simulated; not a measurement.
{"formula": "Ni6SnAs", "space_group": "P4/mmm", "property": "Mössbauer parameters", "of": {"nucleus": "119Sn"}, "method": {"name": "r²SCAN", "program": "dft", "known_error": "In our tests its isomer shifts missed 27 measured ones by 0.12 mm/s on average, and its splittings were typically a quarter off, and too large for tin(II)."}, "notes": ["The parameters are for atoms at rest. Velocities are for the γ ray of 23.87 keV. The splitting has the sign of eQVzz, for the excited level's tabulated quadrupole moment Q of −132 mb (Stone, IAEA, INDC(NDS)-0833, 2021).", "The isomer shift is against CaSnO₃ or SnO₂, from the density at the nucleus by a straight line that is fitted to the measured shifts of 27 sites. How well it ranks similar crystals hasn't been tested.", "Spin–orbit coupling is left out, which can move the gradients at and beside Sn. In our tests it moved some heavy elements' by next to nothing, and Bi's in Bi₂Se₃ by over half."], "values": {"sites": {"Sn": {"isomer_shift_mm_per_s": 1.4, "quadrupole_splitting_mm_per_s": -0.09, "Vzz_1e21_V_per_m2": 1.1, "asymmetry": 0, "Vzz_axis": "along c"}}}, "structure": {"cell": {"a": 3.624, "c": 7.217}, "sites": [["Ni", "1a", 0, 0, 0], ["Ni", "1b", 0, 0, 0.5], ["Ni", "4i", 0, 0.5, 0.2634], ["Sn", "1c", 0.5, 0.5, 0], ["As", "1d", 0.5, 0.5, 0.5]], "relaxed_in": "r²SCAN", "starting_structure": "a calculated one from the Alexandria database"}, "ground_state": {"method": "r²SCAN", "program": "dft", "energy_above_hull_meV_per_atom": 44, "magnetic_order": "none"}, "notes_on_the_results": {"notes": ["By Löwdin's projections, Sn's valence shell holds 1.46 s and 3.03 p electrons, of which the p orbital along the axis of Vzz holds 1.02 electrons, and the two across it 1.01 each on average. These counts move charge from anions to cations, so they compare only between sites with like neighbours, and to about 0.03 electron. In our tests an imbalance of under 0.2 electron followed the gradient poorly. In a few test crystals an s electron was worth about +3.6 mm/s of shift, and a p electron −0.4."]}, "run_times": {"this_property": ["r²SCAN single point with electric field gradients (8 atoms, 4,096 k-points): 20 s on 16 vCPUs (AMD EPYC).", "r²SCAN single point with electric field gradients (8 atoms, 1,960 k-points): 36 s on 4 vCPUs (AMD EPYC).", "r²SCAN single point (8 atoms, 968 k-points): 27 s on 4 vCPUs (AMD EPYC).", "Together these used 9.5 vCPU-minutes."]}}